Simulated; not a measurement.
{"formula": "Ca10O(PO4)6", "space_group": "P-6", "property": "refractive index and optical absorption", "method": {"name": "r²SCAN by independent particles, moved to HSE06's gap, without excitons, local fields, phonons or spin–orbit coupling", "program": "dft", "known_error": "In our tests on 54 crystals with direct gaps over 1.2 eV, it missed the refractive index measured below the gap by 3% on average, while Abbe numbers were about a quarter too high, and absorption near the edge was often only half the measured."}, "notes": ["The remaining notes are on the crystal's structure and ground state.", "The gap in r²SCAN is typically 20 to 30% too narrow, by our tests."], "caution": "Some of these results are doubtful; see the notes after them.", "structure": {"cell": {"a": 9.463, "c": 6.844}, "sites": [["Ca", "2g", 0, 0, 0.2443], ["Ca", "2h", "1/3", "2/3", 0.247], ["Ca", "3j", 0.4413, 0.103, 0], ["Ca", "3k", 0.3953, 0.3407, 0.5], ["P", "3j", 0.0794, 0.7143, 0], ["P", "3k", 0.0226, 0.3029, 0.5], ["O", "1e", "2/3", "1/3", 0], ["O", "3j", 0.0099, 0.83, 0], ["O", "3j", 0.1918, 0.4595, 0], ["O", "3k", 0.0906, 0.8836, 0.5], ["O", "3k", 0.1459, 0.4875, 0.5], ["O", "6l", 0.0242, 0.6049, 0.1831], ["O", "6l", 0.3405, 0.0911, 0.3213]], "relaxed_in": "r²SCAN", "starting_structure": "a calculated one from the Materials Project"}, "values": {"refractive_index_at_long_wavelengths": 1.67, "electronic_permittivity": 2.78, "refractive_index_at_589_nm": 1.68, "refractive_index_at_589_nm_by_polarisation": {"across c": 1.68, "along c": 1.69}, "birefringence_at_long_wavelengths": 0.004, "birefringence_at_589_nm": 0.007, "abbe_number": 59, "onset_of_direct_absorption_at_1_per_μm_eV": 4.47, "onset_above_band_gap_eV": 0.04, "onset_of_direct_absorption_at_10_per_μm_eV": 7.92, "direct_absorption_at_589_nm_per_μm": 0, "efficiency_of_an_ideal_solar_cell_0.5_μm_thick_by_direct_absorption_percent": 0.0}, "measured": ["Measured on Ca10(PO4)6O (voelckerite (apatite group)): refractive index 1.633 (at 589 nm)."], "ground_state": {"method": "r²SCAN", "program": "dft", "energy_above_hull_meV_per_atom": 3, "magnetic_order": "none"}, "notes_on_the_results": {"notes": ["Every transition is moved up by 0.93 eV, which makes the least direct gap 4.43 eV, as in HSE06. That is also its band gap.", "The transition across r²SCAN's least direct gap, at Γ, is weak: its Kane energy 2|p|²/m is 0.37 eV, as a mean over polarisations (0.00 across c and 1.1 along c). The first transition at that point whose mean Kane energy is 1 eV or more lies 2.72 eV higher.", "Some polarisation reaches 1 per μm at 4.43 eV, but from 4.99 to 6.28 eV none does, and only at 6.50 eV do they all. By axis, it is first reached at 6.50 eV across c and 4.43 eV along c. In between, the strongest absorption falls back to 0.00 per μm, at 5.33 eV.", "Up to 11 eV, the mean ε₂, smoothed, has peaks of 0.34 at 4.7 eV and 3.2 at 9.7 eV.", "A weaker band lies below the main absorption, and the onset at 1 per μm may be either's.", "The onsets share the error of HSE06's gap. In our tests on crystals other than halides to which it gave 4 to 6 eV, HSE06 missed 14 measured band gaps by 0.4 eV on average, nearly always too narrow, and 28 edges of absorption by as much, either way."]}, "run_times": {"this_property": ["HSE06 single point with band energies (41 atoms, 12 k-points, bands at 1 k-point): 43 s on 16 vCPUs (AMD EPYC).", "r²SCAN single point with independent-particle optics, 2 runs (41 atoms, 36 k-points): 67 s (1 k-point for the optics, 113 empty bands) and 21 min (167 empty bands) on 4 vCPUs (AMD EPYC).", "Together these used 1.7 vCPU-hours."]}}